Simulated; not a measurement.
{"formula": "LaRhCoGe2", "space_group": "I4/mmm", "property": "random alloy", "of": {"alloy": "La(Rh1-xCox)2Ge2", "x": 0.5}, "method": {"name": "r²SCAN on a special quasirandom cell of 60 atoms, at 0 K and without the entropy of mixing", "program": "The DFT code, and icet 4.0 for the arrangement", "known_error": "We have no test on such alloys, and in our tests on eight alloys of two metals, the mixing energy missed the measured or fitted one by 17 meV per atom on average, and by 48 in Cu–Au."}, "notes": ["In our tests on metals, r²SCAN made strong magnets' moments 14% too large on average, and gave moments to many that have no magnetic order, which can also shift a mixing energy.", "The distances are means over each shared site's 4 nearest atoms.", "The formation energy is relative to double hcp La, ferromagnetic fcc Co (lower in r²SCAN than its usual form), fcc Rh and diamond Ge.", "r²SCAN puts the magnetic metals Cr, Fe and Co too low in energy beside many of their compounds, so one that has been made can seem unstable, most of all where that element is among its competing phases. In our tests, the formation energies of CoSb, Co₂P, Zr₂Co, HfCo₂, FeGe, FeSi and Cr₃Si lay about 0.1 to 0.2 eV per atom above measured ones, but those of Pt's alloys with Cr or Fe (CrPt₃, FePt, FePt₃ and Fe₃Pt) lay about as far below."], "structure": {"cell": {"a": 4.209, "c": 10.22}, "sites": [["La", "2a", 0, 0, 0], [{"Rh": 0.5, "Co": 0.5}, "4d", 0, 0.5, 0.25], ["Ge", "4e", 0, 0, 0.366]], "relaxed_in": "r²SCAN", "starting_structure": "one between the relaxed LaRh2Ge2 and LaCo2Ge2, both begun in the structure of LaRh2Ge2, which is a calculated one from the Materials Project"}, "values": {"mixing_energy_meV_per_atom": 0.7, "interaction_parameter_eV_per_shared_site": 0.007, "formation_energy_eV_per_atom": -0.751, "net_spin_moment_μB_per_atom": null, "mean_sizes_of_spin_moments_in_atomic_spheres_μB": {"Co": 1.24, "Rh": 0.07}, "density_g_per_cm3": 8.18, "volume_Å3_per_atom": 18.1, "volume_above_vegards_law_percent": 0.5, "mean_nearest_neighbour_distances_Å": {"Rh–Ge": 2.46, "Co–Ge": 2.38}}, "ground_state": {"method": "r²SCAN", "program": "dft", "energy_above_hull_meV_per_atom": 1}, "notes_on_the_results": {"notes": ["The mixing energy takes the end members on the cell's own k-points, and would be 1.0 meV per atom with them on their usual meshes. In our tests on small cells of metals, the k-points left errors of up to 4 meV per atom in the mixing energy.", "The cell's spins were started in the antiferromagnetic order that was found for LaCo2Ge2. No other start was tried, so a lower state may exist, and a real alloy's spins may be disordered. The mixing energy is taken from each end member's own lowest state, which for LaRh2Ge2 has no moments.", "The cell's net moment of 0.03 μB per atom doesn't count as a value, since it depends on how this one arrangement shares the atoms between the two directions of spin.", "The structure is the supercell's average, in LaRh2Ge2's symmetry, and the atoms lie up to 0.11 Å from its sites. A learned potential took the relaxation's first steps, and DFT finished it."]}, "run_times": {"this_property": ["r²SCAN single point, 12 runs: from 7 s (5 atoms, 400 k-points, light settings) to 14 s (10 atoms, 196 k-points, spin-polarised, light settings) on 4 vCPUs (AMD EPYC), summing to 2.1 min.", "r²SCAN relaxation, 2 runs (5 atoms): 15 s (400 k-points, 5 steps) and 22 s (972 k-points, 4 steps) on 4 vCPUs (AMD EPYC).", "r²SCAN single point with band energies (5 atoms, 512 k-points, bands at 210 k-points): 14 s on 4 vCPUs (AMD EPYC).", "The learned potential PET-OMat, first guess at the structure, which DFT may not use (5 atoms): 8 s on 4 vCPUs (AMD EPYC).", "r²SCAN single point, 14 runs: from 6 s (5 atoms, 400 k-points, light settings) to 20 s (10 atoms, 216 k-points, spin-polarised, light settings) on 4 vCPUs (AMD EPYC), summing to 3.0 min.", "r²SCAN single point, 10 runs: from 7 s (10 atoms, 256 k-points, spin-polarised, light settings) to 11 min (60 atoms, 100 k-points, spin-polarised) on 16 vCPUs (AMD EPYC), summing to 14 min.", "r²SCAN relaxation (5 atoms, 512 k-points, spin-polarised, 6 steps): 32 s on 4 vCPUs (AMD EPYC).", "r²SCAN relaxation, 6 runs (spin-polarised): from 12 s (5 atoms, 1,125 k-points, 4 steps) to 12 min (60 atoms, 48 k-points, 5 steps) on 16 vCPUs (AMD EPYC), summing to 14 min.", "r²SCAN single point with band energies (10 atoms, 576 k-points, bands at 207 k-points, spin-polarised): 28 s on 16 vCPUs (AMD EPYC).", "The learned potential PET-OMat, relaxations of the shaken end members, with the choice of their supercell (60 atoms): 27 s on 4 vCPUs (AMD EPYC).", "icet and the learned potential PET-OMat, search for a special quasirandom structure, and its relaxation to start DFT from (60 atoms): 33 s on 4 vCPUs (AMD EPYC).", "Together these used 8.0 vCPU-hours.", "Its runs, timed or not, include those on its pure end members."]}}